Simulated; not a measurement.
{"formula": "Y2TeSe2", "space_group": "Immm", "property": "point defect", "of": {"defect": "interstitial Se"}, "method": {"name": "HSE06 supercell at one k-point, with the atoms held where r²SCAN+rVV10 left them after a search in PBEsol, and corrected for its size", "program": "VASP 6.6.1, with our DFT code for the band gap and the permittivities, and pydefect 0.10.1 for the correction"}, "notes": ["Charges from +4 to −2 were calculated, in a supercell of 50 atoms whose images lie 12.0 Å apart. There, at one mean-value k-point, away from Γ, VASP relaxed 26 defect structures with PBEsol, and then, with r²SCAN+rVV10, the best at each charge that the defect held. A relaxation stops, often at its first step in the second functional, once it is predicted to gain under 4 meV more in the first or 8 meV in the second, and that gain is counted. One that runs out of steps may have up to 50 meV left. The size correction (after Kumagai and Oba) uses a static permittivity of 11.9 to 16.4 by axis.", "The remaining notes are on the crystal's structure and ground state.", "The gap in r²SCAN+rVV10 is typically 20 to 30% too narrow, by our tests.", "With spin–orbit coupling a gap in r²SCAN+rVV10 is usually too narrow, so it needn't be nearer the real one than the gap without."], "caution": "Some of these results are doubtful; see the notes after them.", "structure": {"cell": {"a": 4.225, "b": 5.631, "c": 13.301}, "sites": [["Y", "4i", 0, 0, 0.1658], ["Te", "2b", 0, 0.5, 0.5], ["Se", "4j", 0.5, 0, 0.3096]], "relaxed_in": "r²SCAN+rVV10", "starting_structure": "a calculated one, made by putting other elements into a structure from the Materials Project or the Crystallography Open Database and relaxing it with the learned potential PET-OMat"}, "values": {"host_band_gap_eV": 2.14, "stable_charges": [3, 0, -1, -2], "transition_levels": [{"charges": "+3/0", "above_valence_band_eV": 0.14, "below_conduction_band_eV": 2.0}, {"charges": "0/-1", "above_valence_band_eV": 1.94, "below_conduction_band_eV": 0.2}, {"charges": "-1/-2", "above_valence_band_eV": 2.09, "below_conduction_band_eV": 0.05}]}, "ground_state": {"method": "r²SCAN+rVV10", "program": "our DFT code", "energy_above_hull_meV_per_atom": 14, "magnetic_order": "none"}, "notes_on_the_results": {"notes": ["VASP then ran HSE06 on six of the defect's structures and on the perfect cell, with the atoms held. Those are the states that were stable in r²SCAN or might become so, and the hybrid hasn't tested any other charge. The valence-band top is the perfect cell's highest level, moved by r²SCAN's step from its k-point to the true top, and the gap of 2.1 eV is HSE06's by our DFT code. These values leave out spin–orbit coupling, which narrows the ground state's gap by 0.15 eV.", "As the Fermi level rises through the gap, the defect's charge goes from +3 to 0, then −1, then −2. (+3/0) lies 0.14 eV above the valence-band top and 2.00 eV below the conduction-band bottom. It takes more than one electron at once (negative U), and there the charge +2 lies 0.13 eV higher and +1 lies 0.19 eV higher. (0/−1) lies 1.94 eV above the valence-band top and 0.20 eV below the conduction-band bottom. (−1/−2) lies 2.09 eV above the valence-band top and 0.05 eV below the conduction-band bottom.", "Counting from the valence-band top, the study from r²SCAN+rVV10's energies, in the same gap, has (+3/0) at 0.13 eV; (0/−1) at 1.84 eV; (−1/−2) at 2.05 eV.", "At a charge of −2, it has 4 Y at 3.03 to 3.08 Å, 1 Te at 3.30 Å and 4 Se at 3.55 to 3.59 Å, and one Te atom has moved 1.8 Å away from it. At a charge of −1, with one unpaired electron and 83% of the atoms' spin on one Se and one Te, it has 1 Te at 2.94 Å and 4 Y at 3.06 to 3.10 Å, and one Te atom has moved 1.6 Å away from it. At a charge of 0, it has 1 Te at 2.65 Å and 4 Y at 3.10 Å, and one Te atom has moved 1.5 Å away from it. At a charge of +3, with one unpaired electron and 56% of the atoms' spin on one Te, it has 1 Te at 2.93 Å and 4 Y at 2.94 to 3.08 Å, and one Te atom has moved 2.9 Å away from it.", "That near the valence-band top, and at so high a charge, (+3/0) may not lie in the gap at all, given the error of the correction for the cell's size. That near the conduction-band bottom, and at so high a charge, (−1/−2) may not lie in the gap at all, given the error of the correction for the cell's size. Not every starting structure settled in the search for a distortion that traps a hole at a charge of −2, so a lower state at a charge of −1 may have been missed.", "Each charge's spin was chosen at a k-point that splits degenerate levels, and in PBEsol unless another came close there, so a higher one may be the true one. Only its likeliest places were calculated, so a lower one may have been missed. At a charge of +3 it has pushed one Te so far that it may have taken that atom's site, and left that atom as the interstitial. The two may then cost less apart. Only the nearest neighbours are listed, so longer bonds may be left out.", "The charge −1 is stable by only 0.07 eV, which is within this method's error, so it may not be stable at all."], "on_the_method": {"known_error": "This sort of defect wasn't checked systematically, but donors' levels deeper than 0.1 eV were 0.3 eV from measured ones on average, and anion vacancies' 0.5 eV."}}, "run_times": {"this_property": ["Our DFT code, r²SCAN single point, 2 runs (5 atoms): 6 s (64 k-points) and 6 s (240 k-points) on 4 vCPUs.", "Our DFT code, r²SCAN single point with band energies, 2 runs (5 atoms, 64 k-points): 5 s (bands at 9 k-points) and 10 s (bands at 78 k-points) on 4 vCPUs.", "Our DFT code, HSE06 single point with band energies (5 atoms, 72 k-points, bands at 5 k-points): 83 s on 16 vCPUs (Intel Xeon).", "Our DFT code, r²SCAN single point with band energies (5 atoms, 135 k-points, bands at 4 k-points): 10 s on 4 vCPUs (Intel Xeon).", "Our DFT code, r²SCAN DFPT Γ-point phonons, permittivity and Born charges with their ground state (5 atoms, 96 k-points, further k-points of its own for the field's response): 27 s on 16 vCPUs (Intel Xeon).", "pydefect, finite-size charge corrections, 43 runs: 1 to 3 s each on 4 vCPUs, summing to 87 s.", "Its runs, timed or not, include those on the perfect crystal, and the semilocal search for the defect's structures."]}}